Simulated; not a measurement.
{"formula": "MgWO4", "space_group": "P2/c", "property": "the optical frequencies, with the atoms that move in each", "method": {"name": "lattice dynamics at Γ, starting from the crystal as relaxed in vdW-DF3-opt2", "program": "VASP 6.6.1", "run_in": "vdW-DF3-opt2", "as_run": ["VASP calculated the vibrations at Γ from displacements in vdW-DF3-opt2, for the relaxed crystal."], "in_general": "The harmonic frequencies at the zone centre of the primitive cell are calculated in the ground state's own method and magnetic order, for a metal or an insulator. They leave out the longitudinal shift, anharmonicity and the rest of the zone, so they can't show that a crystal is stable. Against 15 or more crystals' measurements, r²SCAN's and HSE06's highest frequency was typically 2 or 3% off, more if soft. Our DFT code gives the force constants, or VASP the forces on displaced atoms, from which our own scripts take them. The scripts impose the crystal's symmetry and the acoustic sum rule, and find the modes."}, "notes": ["VASP calculated the vibrations at Γ from displacements in vdW-DF3-opt2, for the relaxed crystal."], "structure": {"cell": {"a": 4.694, "b": 5.702, "c": 4.941, "beta": 90.5}, "sites": [["Mg", "2e", 0, 0.171, 0.25], ["W", "2f", 0.5, 0.6816, 0.25], ["O", "4g", 0.2422, 0.1223, 0.5994], ["O", "4g", 0.2833, 0.3929, 0.0645]], "relaxed_in": "vdW-DF3-opt2", "starting_structure": "a measured one from the Crystallography Open Database"}, "values": {"lowest_optical_vibration_at_Γ_in_cm⁻¹": 98, "highest_vibration_at_Γ_without_the_longitudinal_shift_in_cm⁻¹": 898}, "notes_on_the_results": {"notes": ["Optical vibrations at Γ in cm⁻¹, each with the element that has the largest share of its kinetic energy: 98 (90% W), 148 (80% W), 181 (50% W), 189 (71% O), 212 (55% O), 238 (77% O), 261 (79% Mg), 265 (81% Mg), 268 (86% O), 280 (53% O), 291 (55% O), 298 (73% Mg), 308 (95% O), 327 (93% O), 335 (89% O), 350 (68% Mg), 351 (93% O), 358 (62% Mg), 390 (67% O), 408 (96% O), 434 (97% O), 461 (93% O), 499 (96% O), 503 (97% O), 539 (98% O), 559 (89% O), 665 (96% O), 670 (96% O), 701 (97% O), 772 (89% O), 800 (92% O), 851 (99% O), 898 (96% O). In a polar crystal these are the transverse frequencies.", "Each element's frequency in cm⁻¹, if one of its atoms moved in every primitive cell, all in step, with the other atoms held, as a root mean square over sites and directions: Mg 301, W 252 and O 516. The root mean square of all the frequencies at Γ, with the three acoustic ones as zero, is 451 cm⁻¹."]}, "run_times": {"this_calculation": ["VASP, vdW-DF3-opt2 forces in one displaced cell for Γ phonons, 20 runs (12 atoms, 72 k-points): 2.1 to 3.2 min each on 16 vCPUs, summing to 53 min."]}}